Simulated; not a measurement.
{"formula": "SrVH2O", "space_group": "I4/mcm", "property": "band gap", "method": {"name": "HSE06, without phonons or spin–orbit coupling", "program": "dft", "known_error": "In our tests on seven magnetic oxides of Ti or V, HSE06's gap was 0.9 to 2.2 eV wider than the measured one."}, "notes": ["HSE06's band edges were sought on its k-mesh, at points where the ground state's bands lie at or near their edges, and where its own levels pointed to a narrower gap. So a place that symmetry doesn't fix is usually taken from those bands, and is only rough.", "Excitations within a partly filled d shell can absorb light far below this gap.", "Coordinates of k are in the reciprocal axes of the conventional cell.", "The remaining notes are on the crystal's structure and ground state.", "r²SCAN can choose the wrong magnetic order, or give one to a crystal that really has none."], "values": {"band_gap_eV": 2.87, "gap_type": "indirect", "valence_top_at": "near k = (0, 0, 0.25)", "conduction_bottom_at": "zone-boundary point k = (0, 0, 1)", "least_direct_gap_eV": 3.14, "least_direct_gap_at": "zone-boundary point k = (0.5, 0, 0.5)"}, "structure": {"cell": {"a": 5.207, "c": 8.353}, "sites": [["Sr", "4b", 0, 0.5, 0.25], ["V", "4c", 0, 0, 0], ["O", "4a", 0, 0, 0.25], ["H", "8h", 0.2385, 0.7385, 0]], "relaxed_in": "r²SCAN", "starting_structure": "a calculated one, made by putting other elements into a structure from the Materials Project or the Crystallography Open Database and relaxing it with the learned potential PET-OMat"}, "ground_state": {"method": "r²SCAN", "program": "dft", "energy_above_hull_meV_per_atom": 5, "band_gap_eV": 1.57, "magnetic_order": "antiferromagnetic"}, "run_times": {"this_property": ["HSE06 single point with band energies (10 atoms, 75 k-points, bands at 9 k-points, spin-polarised): 16 s on 16 vCPUs (AMD EPYC)."]}}